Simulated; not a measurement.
{"formula": "Y3CoAlS7", "space_group": "P6_3", "property": "a calculation that gave no result", "of": {"calculation": "the dielectric response"}, "method": {"name": "the dielectric response, for the crystal as relaxed in r²SCAN", "program": "dft"}, "notes": ["Perturbation theory here doesn't take r²SCAN with spin. So this calculation moves atoms for the vibrations and the Born charges, and takes the electronic permittivity from HSE06, or failing that from PBEsol. It also repeats the whole in PBEsol, for comparison.", "The remaining notes are on the crystal's structure and ground state.", "r²SCAN can choose the wrong magnetic order, or give one to a crystal that really has none."], "caution": "The crystal's structure or ground state is in some doubt; see the notes after the results.", "structure": {"cell": {"a": 9.6, "c": 6.146}, "sites": [["Y", "6c", 0.1543, 0.3777, 0], ["Co", "2a", 0, 0, 0.3281], ["Al", "2b", "1/3", "2/3", 0.426], ["S", "2b", "1/3", "2/3", 0.7887], ["S", "6c", 0.0912, 0.5698, 0.2713], ["S", "6c", 0.1019, 0.2351, 0.5929]], "relaxed_in": "r²SCAN", "starting_structure": "a calculated one from the Materials Project"}, "ground_state": {"method": "r²SCAN", "program": "dft", "energy_above_hull_meV_per_atom": 29, "magnetic_order": "antiferromagnetic", "kind_of_order_is_decided_in_this_method": false}, "notes_on_the_results": {"notes": ["It was stopped before it finished.", "The remaining notes are on the crystal's structure and ground state.", "In its magnetic order, a distortion shifts atoms by up to 0.02 Å, which is averaged out in the structure that is given.", "Without a U, the gap in r²SCAN of a compound with moments on an open d shell can be several times too narrow."]}, "run_times": {"this_calculation": ["r²SCAN finite-difference Γ-point phonons with their ground state, unfinished (48 atoms, 40 k-points, spin-polarised): 8.4 h on 16 vCPUs (AMD EPYC)."]}}